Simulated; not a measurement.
{"formula": "RhPdGaAl", "space_group": "P4mm", "property": "Bader charges", "method": {"name": "r²SCAN, with Bader's analysis of the density", "program": "our DFT code", "known_error": "In our tests on over 100 crystals, our DFT code's and VASP's mean charges of an element differed by 0.01 e in the median, and by about 0.3 e at most, in perchlorates, where our DFT code's match a calculation with all the electrons."}, "notes": ["A Bader charge is not an oxidation state: in a salt it's usually smaller, and in an alloy it also counts how the atoms share the space.", "Our own script averages the atoms' charges, and gives any maximum of the density on a bond between two like atoms of a non-metal or metalloid to those atoms.", "Electrons between the atoms, as in an electride, count as an atom's unless the density has a maximum there."], "values": {"mean_charges_e": {"Rh": -1.49, "Pd": -1.09, "Ga": 0.58, "Al": 1.99}, "mean_basin_volumes_Å3": {"Rh": 19.4, "Pd": 18.8, "Ga": 11.7, "Al": 5.6}}, "structure": {"cell": {"a": 2.917, "c": 6.527}, "sites": [["Rh", "1a", 0, 0, 0], ["Pd", "1a", 0, 0, 0.4894], ["Ga", "1b", 0.5, 0.5, 0.7545], ["Al", "1b", 0.5, 0.5, 0.2354]], "relaxed_in": "r²SCAN", "starting_structure": "a calculated one from the Alexandria database"}, "ground_state": {"method": "r²SCAN", "program": "our DFT code", "energy_above_hull_meV_per_atom": 95, "magnetic_order": "none"}, "run_times": {"this_property": ["Our DFT code, r²SCAN single point with Bader charges (4 atoms, 3,584 k-points): 40 s on 4 vCPUs (Intel Xeon)."]}}